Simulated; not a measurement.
{"formula": "La2In2Si", "space_group": "Cmcm", "property": "relaxed structure and formation energy", "method": {"name": "r²SCAN", "program": "dft", "known_error": "On alloys and other crystals with few anions or none in our tests, it missed measured formation enthalpies by 0.05 eV per atom and volumes by 1.5% on average. Its competing phases and elements may have used any of our builds. Put on one zero, their energies agreed within 0.13 meV per atom in nine of ten, but about one magnetic run in fifty ended in another state."}, "notes": ["A learned potential took the relaxation's first steps, and DFT finished it. No distortion of lower symmetry was looked for, except any that an order of spins or orbitals brings, so the crystal may be unstable against one.", "The hull is built from a list of measured and predicted phases of these elements, in the same method. Most of those were relaxed by a learned potential and then loosely by DFT, which in a few left the potential's cell as it was.", "The states at the Fermi level are averaged over about 0.1 eV.", "A label such as La1 counts that element's sites, in the structure's order.", "The formation energy is relative to double hcp La, tetragonal In and diamond Si.", "Our list of phases has no other structure of this formula, so none was compared.", "r²SCAN can give a metal moments that are too large, or that the real one lacks, and can choose the wrong order."], "caution": "Some of these results are doubtful; see the notes after them.", "structure": {"cell": {"a": 4.234, "b": 28.236, "c": 4.742}, "sites": [["La", "4c", 0, 0.0783, 0.25], ["La", "4c", 0, 0.7067, 0.25], ["In", "4c", 0, 0.3763, 0.25], ["In", "4c", 0, 0.4751, 0.25], ["Si", "4c", 0, 0.8192, 0.25]], "relaxed_in": "r²SCAN", "before_relaxation": {"source": "a calculated one from the Open Quantum Materials Database", "space_group": "Cmcm", "cell": {"a": 4.197, "b": 28.334, "c": 4.765}, "sites": [["La", "4c", 0, 0.079, 0.25], ["La", "4c", 0, 0.7063, 0.25], ["In", "4c", 0, 0.3756, 0.25], ["In", "4c", 0, 0.4749, 0.25], ["Si", "4c", 0, 0.8168, 0.25]]}}, "values": {"formation_energy_eV_per_atom": -0.68, "energy_above_hull_meV_per_atom": 50, "cohesive_energy_eV_per_atom": 4.15, "band_gap_eV": 0.0, "states_at_fermi_level_per_eV_per_atom": 0.42, "unenhanced_sommerfeld_coefficient_mJ_per_K2_per_mol_of_atoms": 1.0, "density_g_per_cm3": 6.27, "volume_Å3_per_atom": 28.34, "magnetic_order": "ferromagnetic", "kind_of_order_is_decided_in_this_method": false, "net_moment_μB_per_formula_unit": 0.45, "dimensions_of_bonding": 3, "is_polar": false, "nearest_neighbours_Å": {"In–Si": 2.66, "In–In": 2.76, "La–Si": 3.18, "La–In": 3.33}, "neighbours": {"La1": "10 In (4 at 3.43, 4 at 3.52 and 2 at 3.60 Å) and 2 Si at 3.74 Å", "La2": "5 Si (1 at 3.18 and 4 at 3.26 Å), 2 In at 3.33 Å and 4 La at 4.01 Å", "In1": "2 Si at 2.66 Å, 1 In at 2.79 Å and 6 La (2 at 3.33 and 4 at 3.43 Å)", "In2": "3 In (2 at 2.76 and 1 at 2.79 Å) and 6 La (4 at 3.52 and 2 at 3.60 Å)", "Si": "2 In at 2.66 Å (105° apart) and 7 La (1 at 3.18, 4 at 3.26 and 2 at 3.74 Å)"}, "lowest_mixture_of_other_formulas": [{"formula": "La3In5", "space_group": "Cmcm", "share_of_atoms": 0.533, "formation_energy_eV_per_atom": -0.686, "structure_is_by_analogy": true}, {"formula": "La2InSi2", "space_group": "Pbam", "share_of_atoms": 0.333, "formation_energy_eV_per_atom": -0.769, "structure_is_from": "the Materials Project"}, {"formula": "LaSi", "space_group": "Cmcm", "share_of_atoms": 0.133, "formation_energy_eV_per_atom": -0.809, "structure_is_from": "the Materials Project"}], "energy_above_that_mixture_meV_per_atom": 50}, "notes_on_the_results": {"notes": ["A rougher run with slight opposed spins ended close enough in energy to parallel spins that those may not be the lowest, so the kind of order isn't decided."]}, "run_times": {"relaxation_and_ground_state": ["The learned potential PET-MAD, first guess at the structure, which DFT may not use (10 atoms): 13 s on 4 vCPUs (Intel Xeon).", "r²SCAN single point, 6 runs (10 atoms): from 10 s (120 k-points, light settings) to 70 s (120 k-points, spin-polarised, light settings) on 4 vCPUs (AMD EPYC), summing to 2.8 min.", "r²SCAN single point, 7 runs: from 11 s (10 atoms, 200 k-points, spin-polarised, light settings) to 26 s (20 atoms, 80 k-points, spin-polarised, light settings) on 16 vCPUs (AMD EPYC), summing to 2.3 min.", "r²SCAN relaxation, 2 runs (10 atoms, 160 k-points, 5 steps): 16 s and 24 s (spin-polarised) on 16 vCPUs (AMD EPYC).", "r²SCAN single point with band energies (10 atoms, 432 k-points, bands at 177 k-points, spin-polarised): 38 s on 16 vCPUs (AMD EPYC).", "Together these used 69 vCPU-minutes."]}}